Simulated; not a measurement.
{"formula": "CsNaTcO4", "space_group": "I-4", "property": "refractive index and optical absorption", "method": {"name": "r²SCAN+rVV10 by independent particles, moved to HSE06's gap, without excitons, local fields, phonons or spin–orbit coupling", "program": "dft", "known_error": "We have no test on magnets, and in our tests on 54 other crystals with direct gaps over 1.2 eV, it missed the refractive index measured below the gap by 3% on average."}, "notes": ["The onsets share the error of HSE06's gap. In our one test on a magnet of a 4d or 5d metal HSE06's gap was about 2 eV wider than the measured one, and in 44 magnetic insulators of 3d metals it missed by 0.7 eV on average.", "The remaining notes are on the crystal's structure and ground state.", "Without a U, the gap in r²SCAN+rVV10 of a compound with moments on an open d shell can be several times too narrow.", "r²SCAN+rVV10 can choose the wrong magnetic order, or give one to a crystal that really has none."], "caution": "Some of these results are doubtful; see the notes after them.", "structure": {"cell": {"a": 6.324, "c": 8.264}, "sites": [["Cs", "2a", 0, 0, 0], ["Na", "2b", 0, 0, 0.5], ["Tc", "2c", 0, 0.5, 0.25], ["O", "8g", 0.1075, 0.2841, 0.3573]], "relaxed_in": "r²SCAN+rVV10", "starting_structure": "a calculated one from the Alexandria database"}, "values": {"refractive_index_at_long_wavelengths": 1.69, "electronic_permittivity": 2.85, "refractive_index_at_589_nm": 1.95, "refractive_index_at_589_nm_by_polarisation": {"across c": 1.92, "along c": 2.02}, "birefringence_at_long_wavelengths": 0.062, "birefringence_at_589_nm": 0.29, "abbe_number": null, "onset_of_direct_absorption_at_1_per_μm_eV": 2.1, "onset_above_band_gap_eV": 0.01, "onset_of_direct_absorption_at_10_per_μm_eV": 5.33, "direct_absorption_at_589_nm_per_μm": 3.9, "efficiency_of_an_ideal_solar_cell_0.5_μm_thick_by_direct_absorption_percent": 6.3}, "ground_state": {"method": "r²SCAN+rVV10", "program": "dft", "energy_above_hull_meV_per_atom": 109, "magnetic_order": "antiferromagnetic", "kind_of_order_is_decided_in_this_method": false}, "notes_on_the_results": {"notes": ["Every transition is moved up by 1.39 eV, which makes the least direct gap 2.10 eV, as in HSE06. That is also its band gap.", "The transition across r²SCAN+rVV10's least direct gap is forbidden or nearly so: its Kane energy 2|p|²/m is under 0.01 eV. No transition at that point up to 3.0 eV higher has a mean Kane energy of 1 eV.", "Some polarisation reaches 1 per μm at 2.10 eV, and each has done so by 2.46 eV. But they don't all reach it at once until 3.51 eV.", "Up to 9 eV, the mean ε₂, smoothed by 0.1 eV, has 7 peaks, of which the lowest in energy and the most prominent are 0.34 at 3.6 eV, 3.6 at 5.7 eV, 3.1 at 6.1 eV and 6.1 at 8.7 eV.", "Light of 589 nm lies above the direct gap, so the index there is the real part of a complex one, which we haven't tested and which can change fast with the wavelength. The mean index doesn't rise from 656 nm to 486, where it is 1.75 and 1.62, so it has no Abbe number.", "Sunlight (AM1.5G) offers 12.5 mA/cm² above the band gap of 2.10 eV, of which a film 500 nm thick on a mirror, with no reflection at its front, absorbs 3.9. With only the radiative loss of a perfect absorber with that gap, a film's efficiency would be 6.3%. That is as uncertain as the absorption near the edge.", "The shift exceeds the gap that it corrects, so the strength of the absorption near the edge is uncertain. Where that absorption is strong, the index is uncertain too, even at long wavelengths. In a magnet one shift for all transitions is crude, and those within an ion's own shell, which colour many such crystals, are missing.", "The order of its spins splits polarisations that the given structure makes alike, so the spread of the onsets is unsure, and the birefringence may owe something to that order.", "The remaining notes are on the crystal's structure and ground state.", "The magnetic order is undecided, since the lowest states are too close to rank with confidence.", "The gap depends on the order: in r²SCAN+rVV10 and on the same k-points, another state, with a net moment of 1.0 μB per formula unit, has a gap that is 0.11 eV narrower."]}, "run_times": {"this_property": ["HSE06 single point with band energies (14 atoms, 30 k-points, bands at 4 k-points, spin-polarised): 52 s on 16 vCPUs (Intel Xeon).", "r²SCAN+rVV10 single point with independent-particle optics (14 atoms, 108 k-points, 129 bands, k·p interpolation between the k-points, spin-polarised): 67 s on 16 vCPUs (Intel Xeon).", "r²SCAN+rVV10 single point with independent-particle optics (14 atoms, 108 k-points, 1 k-point for the optics, 31 empty bands, spin-polarised): 77 s on 16 vCPUs (Intel Xeon).", "Together these used 52 vCPU-minutes."]}}